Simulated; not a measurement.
{"formula": "Zr2TiNi4Sb4", "space_group": "I-42m", "property": "Seebeck coefficient against doping and temperature", "of": {"carriers": "holes"}, "method": {"name": "Boltzmann equation at a constant relaxation time, on HSE06's bands with spin–orbit coupling, as our own script fitted them to its levels and r²SCAN's", "program": "The DFT code and BoltzTraP2 26.3.1", "known_error": "In our tests on 16 doped crystals with gaps under 1 eV in r²SCAN, it missed 66 measured coefficients by 20 μV/K in the median, and nine in ten by under 70."}, "notes": ["BoltzTraP2 interpolated the bands from 191 k-points that symmetry leaves distinct, and misses further points near the edges by about 3 meV.", "In an intermetallic compound of a transition metal, HSE06 can make the gap far too wide.", "Each mass is that of one parabolic band with as many holes and the same conductivity or Seebeck coefficient. Those are of the holes alone, and count the undoped crystal's own among them.", "While one sign of carrier conducts, the coefficient depends on how the relaxation time changes with energy, and not on its length. The second set of values has scattering in proportion to the density of states, which in doped crystals missed measurements by more, nearly always falling short, and sometimes had the wrong sign.", "Doping only moves the Fermi level in the static crystal's bands, which is crude at 10²¹ per cm³. Phonon drag and polarons are left out, and whether the crystal can be so doped or so heated isn't calculated."], "caution": "Some of these results are doubtful; see the notes after them.", "values": {"net_doping_per_cm3": [1e+18, 1e+19, 1e+20, 1e+21], "seebeck_coefficient_microvolt_per_K": {"300 K": [538, 340, 145, 55], "600 K": [578, 416, 223, 100], "900 K": [45, 390, 289, 139]}, "seebeck_coefficient_with_scattering_by_density_of_states_microvolt_per_K": {"300 K": [520, 323, 132, -22], "600 K": [539, 377, 178, -1], "900 K": [56, 336, 217, 37]}, "seebeck_coefficient_by_axis_microvolt_per_K": {"a": {"300 K": [538, 340, 145, 45], "600 K": [591, 411, 217, 86], "900 K": [192, 415, 278, 123]}, "c": {"300 K": [506, 313, 186, 159], "600 K": [117, 665, 487, 222], "900 K": [-426, 110, 476, 250]}}, "conductivity_over_relaxation_time_1e18_per_ohm_m_s": {"300 K": [0.044, 0.44, 4.3, 30], "600 K": [0.041, 0.39, 3.8, 28], "900 K": [0.2, 0.38, 3.2, 25]}, "conductivity_over_relaxation_time_by_axis_1e18_per_ohm_m_s": {"a": {"300 K": [0.066, 0.66, 6.4, 41], "600 K": [0.06, 0.58, 5.6, 38], "900 K": [0.23, 0.52, 4.5, 33]}, "c": {"300 K": [0.00076, 0.0073, 0.054, 7.5], "600 K": [0.0034, 0.02, 0.23, 8.6], "900 K": [0.14, 0.094, 0.56, 9.5]}}, "undoped_seebeck_coefficient_microvolt_per_K": {"600 K": -7, "900 K": -44}, "undoped_seebeck_coefficient_with_scattering_by_density_of_states_microvolt_per_K": {"600 K": -16, "900 K": -20}, "undoped_seebeck_coefficient_by_axis_microvolt_per_K": {"a": {"600 K": 258, "900 K": 112}, "c": {"600 K": -715, "900 K": -456}}, "undoped_conductivity_over_relaxation_time_1e18_per_ohm_m_s": {"600 K": 0.012, "900 K": 0.2}, "undoped_conductivity_over_relaxation_time_by_axis_1e18_per_ohm_m_s": {"a": {"600 K": 0.013, "900 K": 0.22}, "c": {"600 K": 0.0098, "900 K": 0.16}}, "undoped_carriers_of_each_sign_per_cm3": {"600 K": 1.5e+17, "900 K": 2.8e+18}, "fermi_level_below_the_valence_band_top_eV": {"300 K": [-0.1, -0.04, 0.03, 0.23], "600 K": [-0.26, -0.14, 0.0, 0.21], "900 K": [-0.34, -0.25, -0.07, 0.17]}, "conductivity_mass_in_electron_masses": {"300 K": [0.64, 0.64, 0.66, 0.94], "600 K": [0.72, 0.72, 0.74, 1.0], "900 K": [0.86, 0.86, 0.88, 1.1]}, "seebeck_mass_in_electron_masses": {"300 K": [1.4, 1.4, 1.3, 1.9], "600 K": [1.3, 1.3, 1.3, 1.8], "900 K": [1.4, 1.4, 1.5, 1.8]}, "highest_power_factor_over_relaxation_time_1e10_W_per_m_K2_s": {"300 K": 9.2, "600 K": 28, "900 K": 48}, "doping_at_that_power_factor_per_cm3": {"300 K": 8e+19, "600 K": 1e+21, "900 K": 1e+21}, "seebeck_coefficient_at_that_power_factor_microvolt_per_K": {"300 K": 167, "600 K": 100, "900 K": 139}, "gap_of_these_bands_eV": 0.69}, "structure": {"cell": {"a": 6.006, "c": 11.909}, "sites": [["Zr", "4d", 0, 0.5, 0.25], ["Ti", "2a", 0, 0, 0], ["Ni", "8i", 0.234, 0.234, 0.1254], ["Sb", "4c", 0, 0.5, 0], ["Sb", "4e", 0, 0, 0.2633]], "relaxed_in": "r²SCAN", "starting_structure": "a calculated one from the Open Quantum Materials Database"}, "ground_state": {"method": "r²SCAN", "program": "dft", "energy_above_hull_meV_per_atom": 13, "magnetic_order": "none"}, "notes_on_the_results": {"notes": ["The bands are r²SCAN's, corrected by a fit to HSE06's own levels at 35 k-points. Near the edges the fit misses a point that is left out of it by about 8 meV, on average.", "The bands have a gap of 0.69 eV, against a gap of 0.63 eV in r²SCAN with spin–orbit coupling. HSE06 was made self-consistent on a thin k-mesh, which can widen a narrow gap by about 0.05 eV.", "Within 0.3 eV of their top, the valence bands have maxima at the zone-boundary point k = (0.5, 0.5, 0) (2 valleys), at Γ (one valley, 0.17 eV lower) and at Γ (one valley, 0.21 eV lower). Here k is in the reciprocal axes of the conventional cell. Valleys with a barrier of under 15 meV between them count as one.", "The undoped crystal's own electrons and holes change the coefficient by 10 μV/K or more up to 10¹⁸ per cm³ at 600 K and up to 10¹⁹ at 900 K, and the second set's often at heavier doping and lower temperature too. Those values hang on the gap, and on giving electrons and holes the same relaxation time.", "The undoped values hang on the gap, and the coefficient above all on the assumption that electrons and holes have the same relaxation time. At 300 K the gap is too wide for the sums to give them.", "The values without an axis are for grains of all orientations side by side. It can conduct under 5% as well along c as it does at best, so the coefficient there is of little use, and a few carriers of the other sign can set it.", "The highest power factor is sought among the dopings of 10¹⁷ to 10²¹ per cm³ that give the coefficient the carriers' own sign, and leave the Fermi level within 0.5 eV of the gap. At 600 and 900 K it is still rising at one of those limits.", "The remaining notes are on the crystal's structure and ground state.", "Without spin–orbit coupling, a narrow gap in r²SCAN of a compound of Sb, Te, Hg or Tl can be too wide as well as too narrow."]}, "run_times": {"this_property": ["r²SCAN+SOC single point with band energies, 7 runs (11 atoms, 5×5×5 k-mesh): from 25 s (bands at 5 k-points) to 69 s (bands at 60 k-points) on 16 vCPUs (Intel Xeon), summing to 5.2 min.", "Gaussian-process model of a hybrid's correction to the bands, 3 runs: 2 to 3 s each on 4 vCPUs (AMD EPYC), summing to 7 s.", "HSE06+SOC single point with band energies, 2 runs (11 atoms, 16 k-points, light settings): 4.9 min (bands at 12 k-points) and 7.0 min (bands at 18 k-points) on 16 vCPUs (Intel Xeon).", "BoltzTraP2, band interpolation and Boltzmann transport (11 atoms, 20 bands, 191 irreducible k-points): 8 s on 4 vCPUs (AMD EPYC).", "BoltzTraP2, band interpolation and search for valleys (11 atoms, 20 bands, 191 irreducible k-points): 4 s on 4 vCPUs (AMD EPYC).", "Together these used 4.6 vCPU-hours."]}}